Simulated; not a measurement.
{"formula": "Cs2LiScCl6", "space_group": "R-3m", "property": "point defect", "of": {"defect": "Gd on Li's site"}, "method": {"name": "HSE06 supercell at one k-point, with the atoms held where r²SCAN+rVV10 left them after a search in PBEsol, and corrected for its size, with the 4f electrons of Gd held in the core, as many as Gd³⁺ has", "program": "VASP 6.6.1, with our DFT code for the band gap and the permittivities, and pydefect 0.10.1 for the correction", "known_error": "This sort of defect wasn't checked systematically, but donors' levels deeper than 0.1 eV were 0.3 eV from measured ones on average, and anion vacancies' 0.5 eV; any level at which the 4f shell of Gd gains or loses an electron is missing, and so is any charge that needs one."}, "notes": ["Charges from +2 to 0 were calculated, in a supercell of 60 atoms whose images lie 12.5 Å apart. There, at one mean-value k-point, away from Γ, VASP relaxed ten defect structures with PBEsol, and then, with r²SCAN+rVV10, the best at each charge that the defect held. A relaxation stops, often at its first step in the second functional, once it is predicted to gain under 4 meV more in the first or 8 meV in the second, and that gain is counted. One that runs out of steps may have up to 50 meV left. The size correction (after Kumagai and Oba) uses a static permittivity of 7.4 to 8.5 by axis.", "The remaining notes are on the crystal's structure and ground state.", "The gap of a halide in r²SCAN+rVV10 is typically 25 to 35% too narrow, by our tests."], "caution": "Some of these results are doubtful; see the notes after them.", "structure": {"cell": {"a": 7.224, "c": 35.647}, "sites": [["Cs", "6c", 0, 0, 0.1261], ["Cs", "6c", 0, 0, 0.2893], ["Li", "6c", 0, 0, 0.4109], ["Sc", "3a", 0, 0, 0], ["Sc", "3b", 0, 0, 0.5], ["Cl", "18h", 0.1588, 0.8412, 0.4583], ["Cl", "18h", 0.1627, 0.8373, 0.0401]], "relaxed_in": "r²SCAN+rVV10", "starting_structure": "a measured one from the Crystallography Open Database"}, "values": {"stable_charges": null, "transition_levels": null}, "ground_state": {"method": "r²SCAN+rVV10", "program": "our DFT code", "energy_above_hull_meV_per_atom": 0, "magnetic_order": "none"}, "notes_on_the_results": {"notes": ["VASP then ran HSE06 on three of the defect's structures and on the perfect cell, with the atoms held. Those are the states that were stable in r²SCAN or might become so, and the hybrid hasn't tested any other charge. The valence-band top is the perfect cell's highest level, moved by r²SCAN's step from its k-point to the true top, and the gap of 5.4 eV is HSE06's by our DFT code.", "Its levels in HSE06 aren't settled, since not every run finished soundly.", "Counting from the valence-band top, the study from r²SCAN+rVV10's energies, in the same gap, has (+2/+1) at 3.64 eV; (+1/0) at 4.66 eV.", "These further numbers aren't settled. By HSE06's own states, at +2 and +1, (+2/+1) lies 1.71 eV below the conduction-band bottom."]}, "run_times": {"this_property": ["Our DFT code, r²SCAN single point, 2 runs (20 atoms): 8 s (25 k-points) and 22 s (108 k-points) on 4 vCPUs (AMD EPYC).", "Our DFT code, r²SCAN single point with band energies (20 atoms, 25 k-points, bands at 26 k-points): 11 s on 16 vCPUs (AMD EPYC).", "Our DFT code, r²SCAN single point with band energies (20 atoms, 25 k-points, bands at 3 k-points): 10 s on 4 vCPUs (AMD EPYC).", "Our DFT code, HSE06 single point (20 atoms, 16 k-points): 31 s on 16 vCPUs (AMD EPYC).", "Our DFT code, r²SCAN single point with band energies (20 atoms, 32 k-points, bands at 4 k-points): 24 s on 4 vCPUs (Intel Xeon).", "Our DFT code, r²SCAN DFPT Γ-point phonons, permittivity and Born charges with their ground state (20 atoms, 25 k-points, further k-points of its own for the field's response): 31 s on 16 vCPUs (AMD EPYC).", "pydefect, finite-size charge corrections, 9 runs: 1 to 3 s each on 4 vCPUs (AMD EPYC), summing to 23 s.", "Its runs, timed or not, include those on the perfect crystal, and the semilocal search for the defect's structures."]}}